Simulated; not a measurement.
{"formula": "WMoO6", "space_group": "R3m", "property": "Seebeck coefficient against doping and temperature", "of": {"carriers": "holes"}, "method": {"name": "Boltzmann equation at a constant relaxation time, on r²SCAN's bands with spin–orbit coupling", "program": "The DFT code and BoltzTraP2 26.3.1", "known_error": "In our only tests with gaps over 1 eV in r²SCAN, on three oxides and TiCoSb, whose gaps reach 2.2 eV, it fell short of all 14 measured coefficients, typically by a third."}, "notes": ["BoltzTraP2 interpolated the bands from 254 k-points that symmetry leaves distinct, and misses further points near the edges by about 2 meV.", "Each mass is that of one parabolic band with as many holes and the same conductivity or Seebeck coefficient.", "The values without an axis are for grains of all orientations side by side.", "While one sign of carrier conducts, the coefficient depends on how the relaxation time changes with energy, and not on its length. The second set of values has scattering in proportion to the density of states, which in doped crystals missed measurements by more, nearly always falling short, and sometimes had the wrong sign.", "Doping only moves the Fermi level in the static crystal's bands, which is crude at 10²¹ per cm³. Phonon drag and polarons are left out, and whether the crystal can be so doped or so heated isn't calculated.", "The remaining notes are on the crystal's structure and ground state.", "The gap in r²SCAN is typically 20 to 30% too narrow, by our tests."], "caution": "Some of these results are doubtful; see the notes after them.", "values": {"net_doping_per_cm3": [1e+18, 1e+19, 1e+20, 1e+21], "seebeck_coefficient_microvolt_per_K": {"300 K": [749, 551, 355, 167], "600 K": [821, 622, 424, 227], "900 K": [854, 656, 457, 259]}, "seebeck_coefficient_with_scattering_by_density_of_states_microvolt_per_K": {"300 K": [632, 436, 256, 140], "600 K": [784, 585, 390, 210], "900 K": [836, 638, 440, 247]}, "seebeck_coefficient_by_axis_microvolt_per_K": {"a": {"300 K": [746, 548, 352, 166], "600 K": [820, 621, 423, 226], "900 K": [854, 655, 457, 259]}, "c": {"300 K": [757, 558, 362, 170], "600 K": [823, 625, 427, 229], "900 K": [855, 657, 458, 260]}}, "conductivity_over_relaxation_time_1e18_per_ohm_m_s": {"300 K": [0.014, 0.14, 1.4, 15], "600 K": [0.015, 0.15, 1.5, 15], "900 K": [0.015, 0.15, 1.5, 15]}, "conductivity_over_relaxation_time_by_axis_1e18_per_ohm_m_s": {"a": {"300 K": [0.015, 0.15, 1.5, 15], "600 K": [0.015, 0.15, 1.5, 15], "900 K": [0.015, 0.15, 1.5, 15]}, "c": {"300 K": [0.013, 0.13, 1.3, 14], "600 K": [0.014, 0.14, 1.4, 14], "900 K": [0.014, 0.14, 1.4, 14]}}, "fermi_level_below_the_valence_band_top_eV": {"300 K": [-0.14, -0.08, -0.02, 0.06], "600 K": [-0.35, -0.23, -0.11, 0.02], "900 K": [-0.58, -0.4, -0.22, -0.03]}, "conductivity_mass_in_electron_masses": {"300 K": [2.0, 2.0, 2.0, 1.9], "600 K": [1.9, 1.9, 1.9, 1.9], "900 K": [1.9, 1.9, 1.9, 1.9]}, "seebeck_mass_in_electron_masses": {"300 K": [7.2, 7.3, 7.3, 7.2], "600 K": [6.3, 6.3, 6.3, 6.1], "900 K": [5.4, 5.4, 5.4, 5.2]}, "highest_power_factor_over_relaxation_time_1e10_W_per_m_K2_s": {"300 K": 41, "600 K": 76, "900 K": 98}, "doping_at_that_power_factor_per_cm3": {"300 K": 1e+21, "600 K": 1e+21, "900 K": 1e+21}, "seebeck_coefficient_at_that_power_factor_microvolt_per_K": {"300 K": 167, "600 K": 227, "900 K": 259}, "gap_of_these_bands_eV": 2.25}, "structure": {"cell": {"a": 5.403, "c": 13.37}, "sites": [["W", "3a", 0, 0, 0], ["Mo", "3a", 0, 0, 0.4995], ["O", "9b", 0.1656, 0.8344, 0.6045], ["O", "9b", 0.1663, 0.8337, 0.1048]], "relaxed_in": "r²SCAN", "starting_structure": "a calculated one from the Alexandria database"}, "ground_state": {"method": "r²SCAN", "program": "dft", "energy_above_hull_meV_per_atom": 23, "magnetic_order": "none"}, "notes_on_the_results": {"notes": ["The bands have a gap of 2.25 eV, against a gap of 2.35 eV without spin–orbit coupling.", "Within 0.3 eV of their top, the valence bands have maxima at Γ (one valley) and at Γ (one valley, shared by 2 bands, 0.05 eV lower).", "The highest power factor is sought among the dopings of 10¹⁷ to 10²¹ per cm³ that give the coefficient the carriers' own sign, and leave the Fermi level within 0.5 eV of the gap. At 300, 600 and 900 K it is still rising at one of those limits.", "The remaining notes are on the crystal's structure and ground state.", "Another structure of this formula, one from our own calculations in space group Pmn2_1, lies 19 meV per atom below the crystal."]}, "run_times": {"this_property": ["r²SCAN+SOC single point with band energies, 3 runs (8 atoms, 108 k-points): from 9 s (bands at 79 k-points) to 16 s (bands at 163 k-points) on 16 vCPUs (AMD EPYC), summing to 35 s.", "BoltzTraP2, band interpolation and Boltzmann transport (8 atoms, 18 bands, 254 irreducible k-points): 15 s on 4 vCPUs (AMD EPYC).", "BoltzTraP2, band interpolation and search for valleys (8 atoms, 18 bands, 254 irreducible k-points): 4 s on 4 vCPUs (AMD EPYC).", "Together these used 11 vCPU-minutes."]}}